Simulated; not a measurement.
{"material": "amorphous SiO₂/largely crystalline HfO₂ with an oxide layer of 50% Ce and 50% Nb", "family": "dipole layers between amorphous silica and largely crystalline hafnia", "design": {"dopant": "Nb", "codopant": "Ce", "share": 50}, "added_cations_1e14_per_cm2": {"Ce": 3.63, "Nb": 3.63}, "method": "Learned potentials made this structure. NEP89 quenched the two films, and PET-MAD relaxed them, and then, with every mass set to 25 u, melted the middle of the stack at 5000 K, held it at 3200 K for 4.5 ps, cooled it to 1400 K in 9 ps and then to 100 K, and relaxed it. r²SCAN at 500 eV (PAW, Γ point, dipole correction) then relaxed it for up to 12 steps, towards 0.12 eV/Å. Atoms tagged 0 stayed where the potentials put them, and those tagged 2 moved as one body. The undoped stacks' and crystalline oxides' values were calculated beforehand in the DFT code, with the same PAW files. A threshold shift is the vacuum step of a blank, which is the same stack with a layer of HfO₂, less this stack's.", "check_against_measurements": "This method missed its check: for six elements, differences between mean shifts were 0.32 V off, where 0.25 was allowed and predicting no change gives 0.44. That supports a large change's direction, and not its size. The other quantities are unchecked. No measured shift was compared for Ce. No measured shift was compared for Nb.", "limits": "There is no silicon channel, gate metal or fixed charge, and the layer was put at the interface by hand. The potentials have no explicit long-range electrostatics. PET-MAD's energies favour large dipoles more than r²SCAN's do, so it probably exaggerates differences between layers. The slab's free faces can set its gap. The melt's height is fixed by an assumed volume for each oxide, which the added thickness mostly repeats.", "note": "This is one small glass. Its step scatters from glass to glass by 0.6 to 1.2 V, depending on the layer, so only the mean of many is a prediction. A state's shares are as the DFT code divides it among the atoms, and another division would give other shares.", "zero_of_the_shifts": "The blank only adds HfO₂ to HfO₂, which should shift nothing, yet its vacuum step lies 0.26 ± 0.05 V from that of the stack with no layer, for an unknown cause. So the zero of these shifts is unsure by about that much, and those from the blank were mostly more negative than the measured ones.", "threshold_shift_of_all_cells_V": {"mean": -0.477, "standard_error": 0.052, "cells": 123, "mean_from_the_stack_with_no_layer": -0.204}, "r2SCAN": {"vacuum_step_hafnia_less_silica_eV": -1.054, "slab_gap_eV": 1.7, "highest_filled_state_shares": {"O": 0.86, "Si": 0.02, "Hf": 0.02, "Ce": 0.1, "Nb": 0.0}, "lowest_empty_state_shares": {"O": 0.03, "Si": 0.0, "Hf": 0.0, "Ce": 0.97, "Nb": 0.0}, "threshold_shift_V": -0.648, "largest_force_left_eV_per_angstrom": 0.408, "dopants": {"Ce": {"effective_coordination_number": 4.91, "oxygen_bond_angstrom": 2.234, "share_of_its_oxygens_on_Si": 0.18, "share_of_its_oxygens_on_Hf": 0.71}, "Nb": {"effective_coordination_number": 5.06, "oxygen_bond_angstrom": 1.952, "share_of_its_oxygens_on_Si": 0.11, "share_of_its_oxygens_on_Hf": 0.74}}, "Si_O_Si_bridges": 44, "oxygens_on_one_Si": 8, "O_O_bonds": 0}, "structure_from_the_learned_potentials": {"cell_angstrom": [10.5, 10.5, 29.0], "elements": "O O O O O Si Si Si Si O Si Si O O O O O O O O Si Si O O Si Si O O O O Si O O Si Si O O Si O O Si Si Si Si O Si O O O O O O Si Si O O O Si O O O O O Si O O O O O Si O O Hf O Hf Hf Hf Hf O O O O O O O O O O O Hf O O O O O O O O O O O O O O Hf Hf Hf O O O O O Hf Hf Hf O O O O O Hf Hf Hf Hf Hf Hf O Hf O Hf Hf O O O O O Hf Hf O O Hf O O O O Ce O O O O O Ce O O Ce O Nb O Nb Ce O O O O O Nb Nb O O O", "tags": "01101001111001001110010101100011110000111111101110000111000000000011100122111121112121122122212112121221121221212121121212212222112211112122211211111111111111111111111111", "positions_angstrom": [[1.5, 6.109, 8.358], [9.592, 1.664, 11.842], [9.528, 9.426, 11.657], [9.453, 1.032, 5.031], [9.721, 6.812, 12.42], [4.208, 8.184, 6.036], [9.647, 2.476, 5.826], [8.708, 5.702, 13.117], [10.409, 8.044, 11.591], [4.004, 9.422, 10.585], [8.137, 4.637, 9.214], [3.072, 6.487, 8.224], [7.533, 4.379, 7.727], [3.08, 9.203, 14.888], [8.498, 3.562, 5.412], [2.8, 2.696, 7.35], [2.518, 1.14, 9.778], [0.615, 3.714, 11.146], [5.929, 7.562, 10.977], [9.347, 2.106, 7.389], [7.524, 4.675, 6.14], [9.576, 3.237, 11.343], [7.769, 8.031, 7.469], [0.932, 3.64, 13.78], [6.704, 9.218, 7.499], [0.024, 6.694, 8.705], [7.212, 6.184, 12.701], [3.265, 4.152, 5.265], [8.193, 6.123, 5.756], [9.105, 8.671, 5.229], [1.651, 3.988, 12.383], [7.702, 0.506, 14.25], [9.225, 0.464, 9.52], [3.857, 1.831, 12.531], [9.963, 10.041, 5.542], [0.976, 9.902, 5.023], [5.645, 8.907, 6.314], [2.952, 1.328, 8.214], [4.769, 1.375, 11.191], [2.261, 5.5, 12.259], [6.272, 6.034, 11.408], [4.9, 8.163, 9.918], [8.951, 0.328, 11.108], [3.762, 5.749, 12.875], [9.449, 5.561, 9.072], [2.338, 2.895, 5.793], [7.361, 0.388, 11.413], [3.84, 6.959, 9.598], [6.996, 5.31, 10.143], [3.351, 7.867, 7.389], [0.69, 3.065, 5.661], [9.98, 10.101, 7.164], [4.397, 5.188, 5.904], [4.035, 0.495, 10.068], [5.803, 8.935, 8.833], [4.92, 5.258, 11.822], [5.934, 4.643, 5.701], [2.359, 10.478, 5.638], [3.961, 5.355, 7.472], [3.424, 9.337, 5.216], [2.252, 0.192, 7.27], [2.692, 1.472, 5.043], [4.458, 0.77, 8.478], [8.807, 7.499, 6.362], [10.143, 7.243, 7.226], [4.354, 6.725, 5.289], [0.076, 7.683, 9.987], [8.687, 3.305, 9.973], [5.098, 1.934, 13.58], [9.003, 0.622, 7.946], [7.481, 0.161, 7.516], [1.339, 8.43, 12.224], [4.013, 4.961, 23.549], [5.163, 3.21, 23.973], [8.322, 8.556, 19.906], [8.967, 4.537, 16.465], [8.201, 4.959, 19.653], [0.29, 10.358, 18.471], [10.413, 3.22, 23.977], [6.859, 8.492, 18.335], [4.131, 6.83, 20.085], [1.702, 3.122, 20.39], [2.721, 3.218, 23.924], [7.547, 6.198, 17.676], [5.483, 4.961, 22.159], [5.297, 9.587, 13.3], [4.415, 3.526, 16.9], [5.482, 8.463, 22.157], [10.409, 10.219, 23.972], [5.581, 10.197, 18.647], [7.967, 10.217, 23.923], [8.009, 8.467, 21.965], [5.484, 1.464, 22.154], [9.917, 6.761, 16.649], [2.718, 10.215, 23.92], [6.919, 6.703, 20.249], [1.608, 10.169, 20.277], [2.762, 1.47, 21.965], [6.838, 10.194, 20.335], [2.76, 8.468, 21.96], [9.239, 9.124, 17.843], [5.16, 10.214, 23.97], [5.158, 6.712, 23.972], [8.739, 5.523, 14.706], [3.036, 9.116, 12.906], [1.348, 10.22, 22.447], [3.049, 1.41, 19.91], [8.011, 4.966, 21.968], [10.409, 6.716, 23.973], [4.315, 1.244, 18.229], [7.966, 6.72, 23.923], [9.422, 10.268, 20.083], [6.601, 3.214, 22.448], [8.252, 1.563, 19.835], [1.351, 3.22, 22.449], [1.747, 1.457, 18.372], [1.694, 6.813, 20.235], [8.013, 1.469, 21.966], [4.101, 10.13, 20.187], [7.97, 3.217, 23.924], [3.355, 4.878, 19.996], [4.011, 8.463, 23.546], [9.261, 8.466, 23.551], [5.675, 3.031, 18.374], [6.597, 6.713, 22.448], [9.264, 4.966, 23.552], [2.716, 6.718, 23.916], [4.016, 1.463, 23.548], [1.574, 8.56, 18.368], [0.444, 3.18, 18.769], [6.599, 10.215, 22.447], [0.232, 8.468, 22.161], [4.242, 3.063, 19.976], [6.889, 3.24, 20.29], [5.07, 6.709, 16.791], [1.979, 6.304, 16.601], [9.264, 1.469, 23.552], [0.808, 6.528, 18.237], [0.234, 1.472, 22.161], [2.762, 4.963, 21.963], [1.346, 6.717, 22.444], [7.605, 3.818, 17.911], [2.373, 2.077, 15.376], [0.232, 4.968, 22.159], [8.891, 4.231, 12.413], [2.768, 4.471, 16.048], [9.701, 1.59, 18.326], [2.862, 0.594, 12.778], [8.789, 2.845, 15.429], [4.256, 8.485, 18.459], [9.421, 3.289, 20.165], [5.17, 8.23, 15.226], [5.144, 9.93, 16.497], [9.483, 6.998, 19.604], [2.985, 0.442, 16.361], [3.88, 5.039, 14.305], [2.875, 8.496, 19.845], [4.005, 7.339, 13.119], [8.354, 7.741, 16.878], [0.054, 1.961, 15.068], [7.407, 8.188, 15.387], [0.398, 3.604, 16.617], [0.728, 0.186, 16.375], [9.897, 4.93, 18.402], [3.013, 3.121, 12.174], [5.543, 6.88, 18.592], [6.422, 0.562, 13.091], [5.223, 5.037, 18.914], [6.85, 1.298, 18.366], [2.027, 4.759, 18.522]]}, "structure_after_r2SCAN": {"cell_angstrom": [10.5, 10.5, 29.0], "elements": "O O O O O Si Si Si Si O Si Si O O O O O O O O Si Si O O Si Si O O O O Si O O Si Si O O Si O O Si Si Si Si O Si O O O O O O Si Si O O O Si O O O O O Si O O O O O Si O O Hf O Hf Hf Hf Hf O O O O O O O O O O O Hf O O O O O O O O O O O O O O Hf Hf Hf O O O O O Hf Hf Hf O O O O O Hf Hf Hf Hf Hf Hf O Hf O Hf Hf O O O O O Hf Hf O O Hf O O O O Ce O O O O O Ce O O Ce O Nb O Nb Ce O O O O O Nb Nb O O O", "tags": "01101001111001001110010101100011110000111111101110000111000000000011100122111121112121122122212112121221121221212121121212212222112211112122211211111111111111111111111111", "positions_angstrom": [[1.5, 6.109, 8.358], [9.622, 1.658, 11.828], [9.563, 9.443, 11.66], [9.453, 1.032, 5.031], [9.67, 6.825, 12.378], [4.208, 8.184, 6.036], [9.647, 2.476, 5.826], [8.685, 5.686, 13.05], [10.404, 8.039, 11.574], [4.004, 9.408, 10.568], [8.195, 4.602, 9.186], [3.072, 6.487, 8.224], [7.533, 4.379, 7.727], [3.3, 9.127, 14.802], [8.498, 3.562, 5.412], [2.8, 2.696, 7.35], [2.525, 1.135, 9.781], [0.639, 3.683, 11.079], [5.976, 7.549, 10.914], [9.347, 2.106, 7.389], [7.524, 4.675, 6.14], [9.602, 3.219, 11.298], [7.769, 8.031, 7.469], [0.973, 3.703, 13.712], [6.704, 9.218, 7.499], [0.03, 6.689, 8.698], [7.16, 6.146, 12.692], [3.265, 4.152, 5.265], [8.193, 6.123, 5.756], [9.105, 8.671, 5.229], [1.678, 3.969, 12.309], [7.718, 0.436, 14.172], [9.261, 0.454, 9.509], [3.808, 1.751, 12.549], [9.963, 10.041, 5.542], [0.976, 9.902, 5.023], [5.645, 8.907, 6.314], [2.952, 1.328, 8.214], [4.774, 1.332, 11.226], [2.324, 5.458, 12.132], [6.312, 6.019, 11.329], [4.911, 8.161, 9.9], [8.97, 0.33, 11.092], [3.841, 5.685, 12.695], [9.516, 5.501, 9.039], [2.338, 2.895, 5.793], [7.377, 0.4, 11.357], [3.841, 6.963, 9.593], [7.1, 5.328, 10.107], [3.351, 7.867, 7.389], [0.69, 3.065, 5.661], [9.98, 10.101, 7.164], [4.397, 5.188, 5.904], [4.04, 0.49, 10.068], [5.795, 8.955, 8.822], [4.956, 5.192, 11.607], [5.934, 4.643, 5.701], [2.359, 10.478, 5.638], [3.961, 5.355, 7.472], [3.424, 9.337, 5.216], [2.252, 0.192, 7.27], [2.692, 1.472, 5.043], [4.458, 0.77, 8.478], [8.807, 7.499, 6.362], [10.143, 7.243, 7.226], [4.354, 6.725, 5.289], [0.05, 7.689, 9.969], [8.712, 3.25, 9.926], [4.983, 1.74, 13.685], [9.003, 0.622, 7.946], [7.481, 0.161, 7.516], [1.344, 8.357, 12.224], [4.355, 4.654, 23.308], [5.505, 2.903, 23.732], [8.562, 8.302, 19.7], [9.162, 4.461, 16.324], [8.361, 4.516, 19.468], [0.607, 10.089, 18.03], [10.755, 2.912, 23.736], [7.278, 8.291, 18.038], [4.5, 6.565, 19.797], [1.99, 2.864, 20.147], [3.063, 2.91, 23.683], [7.864, 5.997, 17.444], [5.826, 4.654, 21.918], [5.385, 9.477, 13.18], [4.622, 2.991, 16.569], [5.825, 8.156, 21.916], [10.752, 9.911, 23.731], [5.895, 9.914, 18.376], [8.31, 9.91, 23.682], [8.352, 8.159, 21.724], [5.826, 1.157, 21.914], [10.218, 6.435, 16.375], [3.06, 9.907, 23.679], [7.366, 6.399, 19.996], [1.933, 9.891, 20.034], [3.104, 1.162, 21.724], [7.153, 9.915, 20.086], [3.103, 8.161, 21.719], [9.628, 9.168, 16.925], [5.502, 9.906, 23.729], [5.5, 6.404, 23.731], [8.747, 5.486, 14.626], [3.068, 9.03, 12.852], [1.691, 9.912, 22.206], [3.299, 1.123, 19.668], [8.354, 4.658, 21.727], [10.751, 6.408, 23.732], [4.598, 0.931, 18.056], [8.308, 6.412, 23.682], [9.691, 9.987, 19.614], [6.944, 2.906, 22.207], [8.566, 1.235, 19.527], [1.694, 2.912, 22.208], [2.043, 1.25, 18.105], [2.022, 6.508, 19.987], [8.355, 1.162, 21.726], [4.426, 9.802, 19.924], [8.312, 2.91, 23.683], [3.639, 4.644, 19.729], [4.353, 8.155, 23.305], [9.603, 8.159, 23.31], [5.886, 2.725, 18.085], [6.94, 6.406, 22.207], [9.606, 4.658, 23.311], [3.059, 6.411, 23.675], [4.358, 1.156, 23.307], [2.019, 8.329, 18.095], [0.703, 2.966, 18.554], [6.942, 9.907, 22.206], [0.575, 8.161, 21.92], [4.498, 2.802, 19.694], [7.152, 2.9, 20.056], [5.405, 6.34, 16.495], [2.309, 6.205, 16.321], [9.607, 1.161, 23.311], [1.111, 6.342, 17.964], [0.576, 1.165, 21.92], [3.104, 4.656, 21.722], [1.689, 6.41, 22.203], [7.843, 3.559, 17.697], [2.525, 2.146, 15.047], [0.574, 4.66, 21.918], [8.895, 4.244, 12.316], [2.954, 4.341, 15.817], [10.011, 1.362, 17.997], [2.801, 0.505, 12.718], [8.979, 2.798, 15.21], [4.686, 8.179, 18.131], [9.683, 2.926, 19.943], [5.318, 8.058, 15.052], [5.441, 9.822, 16.245], [10.006, 7.385, 18.843], [3.494, 0.65, 16.002], [4.068, 4.981, 14.108], [3.254, 8.218, 19.573], [4.073, 7.275, 12.937], [8.713, 7.604, 16.558], [0.203, 1.826, 14.962], [7.526, 8.001, 15.206], [0.576, 3.505, 16.483], [1.172, 0.132, 16.051], [10.145, 4.807, 18.427], [3.025, 3.06, 12.134], [5.931, 6.566, 18.23], [6.433, 0.505, 13.037], [5.512, 4.733, 18.621], [7.132, 1.03, 18.09], [2.328, 4.518, 18.225]]}, "run_times": ["melt and quench of 2 cells with the learned potential PET-MAD, 64 runs (170 atoms): 2,594 to 6,460 s each on 4 vCPUs (AMD EPYC, Intel Xeon).", "r²SCAN relaxation, 128 runs (170 atoms): 470 to 13,228 s each on 16 vCPUs (AMD EPYC, Intel Xeon).", "HSE06 single point, 4 runs (170 atoms): 803 to 1,091 s each on 16 vCPUs (AMD EPYC)."]}